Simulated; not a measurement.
{"formula": "CdRu2O6", "space_group": "P-31m", "property": "band gap", "method": {"name": "HSE06, without phonons or spin–orbit coupling", "program": "dft", "known_error": "In our one test on a magnet of a 4d or 5d metal HSE06's gap was about 2 eV wider than the measured one, and in 44 magnetic insulators of 3d metals it missed by 0.7 eV on average."}, "notes": ["Whether the gap is direct is judged in the zone of the magnetic cell, which is twice as large as the crystal's primitive cell and folds its bands.", "The remaining notes are on the crystal's structure and ground state.", "r²SCAN can choose the wrong magnetic order, or give one to a crystal that really has none."], "caution": "The crystal's structure or ground state is in some doubt; see the notes after the results.", "values": {"band_gap_eV": 1.86, "gap_type": "direct", "least_direct_gap_eV": 1.86}, "structure": {"cell": {"a": 5.164, "c": 4.713}, "sites": [["Cd", "1a", 0, 0, 0], ["Ru", "2d", "1/3", "2/3", 0.5], ["O", "6k", 0.3684, 0, 0.2788]], "relaxed_in": "r²SCAN", "starting_structure": "a calculated one from the Alexandria database"}, "ground_state": {"method": "r²SCAN", "program": "dft", "energy_above_hull_meV_per_atom": 5, "band_gap_eV": 0.66, "magnetic_order": "antiferromagnetic"}, "notes_on_the_results": {"notes": ["The remaining notes are on the crystal's structure and ground state.", "The ground state leaves out spin–orbit coupling, which is strong on Ru, and can change or remove the moments, and with them the order and any gap."]}, "run_times": {"this_property": ["HSE06 single point with band energies (18 atoms, 48 k-points, bands at 5 k-points, spin-polarised): 87 s on 16 vCPUs (Intel Xeon)."]}}